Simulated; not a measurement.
{"formula": "Sm2Pd2In", "space_group": "P4/mbm", "property": "Bader charges", "method": {"name": "r²SCAN, with Bader's analysis of the density", "program": "our DFT code", "known_error": "In our tests on ten compounds of lanthanides with 4f in the core, our DFT code's charge on the lanthanide was 0.03 to 0.08 e higher than VASP's, and no other element's differed by more."}, "notes": ["A Bader charge is not an oxidation state: in a salt it's usually smaller, and in an alloy it also counts how the atoms share the space.", "Our own script averages the atoms' charges, and gives any maximum of the density on a bond between two like atoms of a non-metal or metalloid to those atoms.", "Electrons between the atoms, as in an electride, count as an atom's unless the density has a maximum there.", "The remaining notes are on the crystal's structure and ground state.", "Sm is calculated as trivalent, with its 4f electrons held in the core, so their moment and levels are left out. Its PAW file is pslibrary's, regenerated with an added f projector that was set by agreement with VASP."], "caution": "The crystal's structure or ground state is in some doubt; see the notes after the results.", "values": {"mean_charges_e": {"Sm": 1.5, "Pd": -1.25, "In": -0.5}, "mean_basin_volumes_Å3": {"Sm": 18.9, "Pd": 24.3, "In": 28.0}}, "structure": {"cell": {"a": 7.764, "c": 3.798}, "sites": [["Sm", "4g", 0.1756, 0.6756, 0], ["Pd", "4h", 0.3731, 0.8731, 0.5], ["In", "2b", 0, 0, 0.5]], "relaxed_in": "r²SCAN", "starting_structure": "a calculated one from the Materials Project"}, "ground_state": {"method": "r²SCAN", "program": "our DFT code", "energy_above_hull_meV_per_atom": 0, "magnetic_order_without_4f_moments": "none"}, "notes_on_the_results": {"notes": ["The remaining notes are on the crystal's structure and ground state.", "Learned potentials relaxed some other structures of this formula and put them higher, and DFT didn't calculate them, so one may still be lower."]}, "run_times": {"this_property": ["Our DFT code, r²SCAN single point with Bader charges (10 atoms, 400 k-points): 46 s on 4 vCPUs (AMD EPYC)."]}}